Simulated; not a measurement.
{"film": "amorphous In–Ga–Zn oxide (In:Ga:Zn = 1:1:2)", "defect": "an oxygen vacancy", "series": "Oxygen vacancies in amorphous In–Ga–Zn oxide (In:Ga:Zn = 1:1:2), from site to site", "method": "Plane-wave PAW DFT in our DFT code, at the one k-point (¼, ¼, ¼) and at the film's own fixed lattice. r²SCAN found the structures, with the middle of a smooth cutoff at 330 eV in the searches and then at 540 eV. HSE06, DD-PBE0 and HISS are single points at those structures, at 510 eV. DD-PBE0 has 1/ε∞ = 0.28 of exact exchange, by the film's calculated ε∞, and HISS is a double range-separated hybrid. An even number of electrons was relaxed without spin, and then tested for a lower magnetic state in r²SCAN, but in the hybrids only at saddles with a narrow gap. \"HSE06, relaxed\" is no single point, but has each structure converged again in HSE06. At each charge DFT relaxed starting structures about the site, and for a full shell that stayed there a learned potential proposed more. The lowest form at the site was taken, which needn't be the lowest in the cell. Where hops were searched, it then settled, step by step, into any lower minimum that it reaches with its electrons kept, either over less than 0.2 eV or, if that minimum is no hop away, by a way no higher than its lowest hop. Values are for the settled form unless they say otherwise. A vacancy lies at that O site of the perfect film which is left over when all O are matched to those by the least movement, so it can move while trapped electrons stay on some of the same metals. An ionised one often settles at another site, and its main level then includes that move. Annealing, which wasn't done, would let an ionised one find lower sites and the glass close up further about it, and so raise its levels. A formation energy has the Fermi level at the conduction edge, counts O from ½O₂ and H from ½H₂ at rest, and has Kumagai and Oba's correction for a charge's images. A level (q/q′) is the Fermi level at which those charges tie. Levels are counted from the same method's conduction edge in the perfect cell, with its atoms at rest, so a negative one is in the gap and a positive one in the band. That edge is at Γ, from a 2×2×2 mesh. Electrons that spread over more than a quarter of the atoms are the band's, and give no value. Atoms' shares and charges, lengths and harmonic wavenumbers are r²SCAN's. A free energy adds the ideal gas and three modes for each atom that comes or goes, and no other change in the film's vibrations or edges. To see whether the glass itself had relaxed, each full shell's form was undone, with any missing O put back in the best of up to 25 holes. A form one hop away wasn't, and may include such a gain. It's the end of one of the lowest few hops, and others may end lower. In, Ga and Zn count as bonded to O within 2.65, 2.35 and 2.5 Å, and to H within 2.45, 2.2 and 2.25. A bond to O is broken or made if it passes that by 0.15 Å on both sides. Coordinates are in Å from the O, the vacant site, the H or the middle of two H.", "film's_making": "The film is modelled by 8 cubic, periodic and stoichiometric cells of 162 atoms, with no surface and no hydrogen of their own. A learned potential cooled each from a melt, at 30 K/ps from 1,900 to 700 K, at no pressure. Most compositions were cooled more slowly, but those like this one then tend to crystallise. r²SCAN relaxed the cells to zero pressure, though a cube keeps a shear stress of about 1 GPa, and aged them: it put a vacancy (neutral, and +2) or a proton at each O, or a hydride beside each metal atom, relaxed, undid that and relaxed again, and kept any form that was over 0.04 eV lower with no O–O or metal–metal bond. A wider search can still find lower ones. A sputtered or ALD film isn't made so, and its structure may differ.", "known_errors": "At 34 sites r²SCAN's search was repeated with twice the effort and another seed. Of their 60 forms, 49 kept their energy within 0.05 eV. Seven came out lower, by up to 0.4 eV (about 30% of r²SCAN's gap), and four higher, by up to 0.75. Forms in five compositions were relaxed again in cells eight times as large, in r²SCAN at the lower cutoff and with no new search. Some bare vacancies then gave their electrons to the band, and fell by 0.4 to 1.5 eV (30% of r²SCAN's gap or more), so the small cell can hold forms that a film wouldn't. They were all three neutral ones whose filled level lay within 0.3 eV of the conduction edge, three of 13 from there to 0.7, and seven of nine at +1 within 0.6, but none of 13 deeper forms. With electrons kept at the defect, 39 levels moved by 0.05 eV (root mean square; 4% of that gap), and 81 formation energies by 0.06, but 20 others, in which more than five atoms move over 0.5 Å, by 0.18 (15%). At the same structures, 16 r²SCAN levels differed in VASP by 0.04 eV, and 40 formation energies by 0.07 (root mean squares; 3 and 5% of the gap). From each method's conduction edge, 29 levels lay on average 0.57 eV higher in r²SCAN than in the RPA with G₀W₀'s edge, and 0.40 higher in HSE06 (19 and 14% of G₀W₀'s gap). DD-PBE0's and HISS's differed from the RPA's by 2 and 5% of it (root mean squares), though their gaps are 17% wider. Where the ionised vacancy barely stays at its site, how far it settles depends on the search. ", "lab_check": "We found no measured thermodynamic level or formation energy of this defect in an amorphous film, so those and their trends with composition are unchecked. In crystalline ZnO, each method makes the vacancy deep, with no stable +1 charge, as is observed. Its filled level's depth there was 32% (1.0 eV) less than its absorption peak's energy in HSE06, which misses our bar of 0.8 eV, and 9 to 11% less in DD-PBE0 and HISS. With no bar set, 53 neutral vacancies' filled levels in amorphous InGaZnO₄ were compared with the mean optical depths of states in two sorts of transistor, which were put down to vacancies only by comparison with DFT. On average HSE06's were 17 and 31% too shallow, DD-PBE0's 36 and 13% too deep, and HISS's within 15%. HSE06's gap of amorphous InGaZnO₄ is 21% under measured ones, and DD-PBE0's and HISS's are 8 to 9% over.", "cell": {"atoms": "In18 Ga18 Zn36 O90", "side_Å": 12.8, "film's_density_g/cm³": 5.67}, "site": "cell 6, site 116 (InZn3), an O that was chosen at random, apart from its cell's others", "that_O_in_the_perfect_film": {"its_metals_(and_how_many_O_each_has)": "Zn at 1.93 Å (4 O), Zn at 2.01 Å (5 O), In at 2.08 Å (5 O), Zn at 2.11 Å (4 O)", "Bader_charge_e": -1.27, "electron's_potential_energy_over_the_mean_at_O_eV": 0.13, "atoms_within_3.5_Å_xyz": "O 0.00 0.00 0.00; Zn 1.20 -1.05 1.09; Zn 0.71 1.53 -1.10; In -1.51 -1.25 -0.69; Zn -0.95 1.10 1.53; O -0.23 2.65 0.51; O 0.13 0.05 2.80; O -2.36 0.49 -1.57; O 2.66 0.14 1.49; O -0.34 -2.24 -2.07; O 0.63 0.61 -3.03; O 1.20 -2.86 1.36; O -2.98 -1.36 0.84"}, "cell's_gap_eV": {"r²SCAN": 1.37, "HSE06": 2.51, "DD-PBE0": 3.5, "HISS": 3.43, "HSE06, relaxed": 2.55}, "calculated_static_permittivity_in_the_correction": 11.5, "charges": [{"charge": "+2", "starting_structures": "27", "film's_change": {"furthest_move": "O by 1.20 Å", "move_over_0.5_Å": "8 O and 4 Zn", "bonds_broken": "6 Zn–O", "bonds_made": "1 In–O and 4 Zn–O"}, "atoms_within_3.5_Å_xyz": "In -1.36 -1.58 -0.38; O -1.82 0.36 -1.20; Zn 0.81 1.77 -1.27; O 0.37 -2.30 0.75; O -0.15 2.46 0.42; Zn -1.11 1.40 1.79; O 2.44 0.12 1.25; Zn 2.13 -1.63 0.66; O -0.09 0.22 2.83; O -0.36 -2.22 -2.09; O 0.65 0.63 -2.99; Ga 1.72 0.71 2.85; Zn -2.98 1.69 -0.33; O -3.00 -1.51 0.97", "formation_energy_eV": {"r²SCAN": 3.1, "HSE06": 3.49, "DD-PBE0": 4.42, "HISS": 4.69, "HSE06, relaxed": 3.52}, "of_which_the_images'_correction_in_r²SCAN_eV": 0.46, "a_lower_form_one_hop_away": {"hop": "the vacancy moves", "barrier_in_r²SCAN_eV": 0.43, "formation_energy_eV": {"r²SCAN": 2.73, "HSE06": 3.04, "DD-PBE0": 3.95, "HISS": 4.21, "HSE06, relaxed": 3.1}}}, {"charge": "+1", "starting_structures": "4, of which 2 gave electrons to the conduction band", "trapped_electrons": {"of_the_highest_filled_level": "In with 4 O has 22% (and gains 0.47 e), Zn with 3 O has 16% (and gains 0.22 e)", "closest_of_those_metals": "In–Zn at 2.84 Å, against 3.25 in the perfect film"}, "film's_change": {"furthest_move": "Zn by 0.71 Å", "move_over_0.5_Å": "1 Zn and 1 O", "bonds_broken": "2 Zn–O", "bonds_made": "2 Zn–O"}, "trapped_electrons'_Kohn–Sham_level_eV": {"r²SCAN": -0.93, "HSE06": -1.66, "DD-PBE0": -2.58, "HISS": -2.31, "HSE06, relaxed": -1.6}, "formation_energy_eV": {"r²SCAN": 3.41, "HSE06": 3.52, "DD-PBE0": 4.01, "HISS": 4.3, "HSE06, relaxed": 3.55}, "of_which_the_images'_correction_in_r²SCAN_eV": 0.14}, {"charge": "0", "starting_structures": "35, of which 9 gave electrons to the conduction band", "trapped_electrons": {"of_the_highest_filled_level": "In with 4 O has 20% (and gains 0.79 e), Zn with 3 O has 16% (and gains 0.35 e)", "closest_of_those_metals": "In–Zn at 2.56 Å, against 3.25 in the perfect film"}, "film's_change": {"furthest_move": "Zn by 0.63 Å", "move_over_0.5_Å": "1 Zn", "bonds_broken": "2 Zn–O", "bonds_made": "2 Zn–O"}, "atoms_within_3.5_Å_xyz": "In -1.09 -1.10 -0.50; Zn 0.94 -1.07 1.04; Zn 0.78 1.74 -1.22; Zn -1.09 1.23 1.80; O -0.20 2.44 0.45; O -2.09 0.54 -1.40; O 2.43 0.15 1.32; O 0.06 0.06 2.77; O 0.65 0.65 -2.95; O -0.27 -2.21 -2.14; O -3.12 -1.25 0.80; O 1.31 -2.83 1.59", "trapped_electrons'_Kohn–Sham_level_eV": {"r²SCAN": -0.73, "HSE06": -1.44, "DD-PBE0": -2.34, "HISS": -2.02, "HSE06, relaxed": -1.49}, "formation_energy_eV": {"r²SCAN": 2.9, "HSE06": 2.65, "DD-PBE0": 2.71, "HISS": 3.01, "HSE06, relaxed": 2.65}}], "level_(+2/0)_from_the_conduction_edge_eV": {"r²SCAN": -0.1, "HSE06": -0.42, "DD-PBE0": -0.86, "HISS": -0.84, "HSE06, relaxed": -0.44}, "that_level_with_the_lower_forms_one_hop_away_eV": {"r²SCAN": 0.08, "HSE06": -0.2, "DD-PBE0": -0.62, "HISS": -0.6, "HSE06, relaxed": -0.23}, "stable_charge_at_the_conduction_edge,_before_any_hop": {"r²SCAN": "0", "HSE06": "0", "DD-PBE0": "0", "HISS": "0", "HSE06, relaxed": "0"}, "those_methods_agree_on_it": true, "levels_with_every_charge_at_the_chosen_site_eV": {"(+2/+1)": {"r²SCAN": 0.31, "HSE06": 0.04, "DD-PBE0": -0.41, "HISS": -0.4, "HSE06, relaxed": 0.02}, "(+1/0)": {"r²SCAN": -0.51, "HSE06": -0.88, "DD-PBE0": -1.31, "HISS": -1.28, "HSE06, relaxed": -0.9}}, "correlation_energy_U_there,_the_second_electron's_level_less_the_first's_eV": {"r²SCAN": -0.82, "HSE06": -0.91, "DD-PBE0": -0.9, "HISS": -0.89, "HSE06, relaxed": -0.92}, "notes": ["At charge +1, the program warns of unconfirmed_state in r²SCAN, HSE06, DD-PBE0, HISS and relaxed HSE06.", "In r²SCAN, the other charge is the stable one after that hop."], "note_on_the_runs": "A run of rough relaxations has up to four, with the time of all and the steps of the longest.", "run_times": ["rough r²SCAN relaxations of a search, in our DFT code, 35 runs (161 to 162 atoms): 58 to 626 s each on 8 vCPUs (AMD EPYC, Intel Xeon).", "relaxations with a learned potential, and not DFT, 2 runs (161 atoms): 5 to 6 s each on one shared H100.", "r²SCAN relaxation and single point, in our DFT code, 5 runs (161 to 162 atoms): 148 to 760 s each on 8 vCPUs (AMD EPYC, Intel Xeon).", "single points in HSE06, DD-PBE0, HISS, with the search for lower states, in our DFT code, 4 runs (161 to 162 atoms): 43 to 153 s each on one H200.", "HSE06 relaxation and single point, in our DFT code, 4 runs (161 to 162 atoms): 20 to 65 s each on one H200.", "rough r²SCAN relaxations of a search, in our DFT code (161 atoms): 156 s on 4 vCPUs (AMD EPYC).", "the molecule O₂ in each method, in our DFT code (2 atoms): 54 s on one H200.", "r²SCAN force constants by finite differences, in our DFT code (162 atoms): 219 s on 8 vCPUs (AMD EPYC).", "r²SCAN relaxation and single point, in our DFT code (162 atoms): 12 s on one H200.", "single points in r²SCAN, HSE06, DD-PBE0, HISS, with the search for lower states, in our DFT code (162 atoms): 113 s on one H200.", "single points in HSE06, with the search for lower states, in our DFT code (162 atoms): 34 s on one H200."]}